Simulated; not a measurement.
{"material": "I4/m Nb₅Se₄(110) on P-6m2 LiPd(10-11)", "family": "joints between two conductors", "design": {"substrate": "LiPd", "film": "Nb5Se4", "fit": 1}, "method": "One abrupt interface between two stoichiometric slabs in vacuum, at 0 K, with the film strained to the substrate. Indices are on the axes of each space group's standard setting. Each crystal was relaxed beforehand in r²SCAN+rVV10 in VASP. The learned potential PET-MAD ranked its faces and endings, and with D3 chose the arrangement, and but for magnetic metals and some other magnets set the film's thinning and inner displacements and each slab's far face, which DFT holds as they are. r²SCAN+rVV10 in our DFT code (PAW, 480 eV, dipole correction) relaxed up to 6 Å on each side of the interface, and the same atoms of each slab alone, for up to three pairs of endings. The values are those of the pair with the highest work of separation less the cost of its two cuts, which is the potential's less what the bare slabs gain in DFT.", "check_against_measurements": {"summary": "The works were compared with published values for 30 pairs. The 6 pairs of solid elements, whose values rest on estimated surface energies, were 0.27 J/m² off (root mean square), but the 24 of a metal on a carbide, nitride or boride, mostly measured as liquid drops and then raised by 28% (the median by which the solid metals' calculated surface energies exceed their liquids' measured surface tensions), were 1.3 J/m² too high on average, and their differences hardly beat predicting none (1.15 against 1.26 J/m²). The work functions of 41 faces, nearly all of elements, were 0.31 eV off, and 0.11 eV too low on average. Works between other compounds, and the distance, are unchecked. About a fifth of the library was added after this comparison: most of its magnets, ordered alloys and semimetals, every crystal of over 24 atoms, and those with Pr, Nd or a noble gas.", "properties": {"work of separation": {"bar": "missed, with an error in a change of 1.18 J/m², against a bar of 0.45 and 1.44 for predicting no change", "least_change_taken_as_resolved": "1.45 J/m²"}, "contact potential": {"bar": "missed, with an error in a change of 0.41 eV, against a bar of 0.30 and 0.82 for predicting no change", "least_change_taken_as_resolved": "0.45 eV"}}}, "warnings": ["Nothing tests how far the two crystals would react in time, or whether this interface could be grown. Other faces, endings or oxygen contents can give very different values."], "substrate": {"formula": "LiPd", "space_group": "P-6m2", "lattice_lengths_A": [2.76, 2.76, 4.127], "face": "(10-11)", "cells_in_the_ending": 1, "outer_planes_before_relaxing": "Li, Pd at 0.3 Å, Li at 2.1 Å, Pd at 2.4 Å", "on_the_relaxed_bare_face": "each element's outermost atom lies at a depth of 0.0 Å for Li and 0.6 Å for Pd", "bare_work_function_eV": 3.69}, "film": {"formula": "Nb5Se4", "space_group": "I4/m", "lattice_lengths_A": [9.904, 9.904, 3.444], "face": "(110)", "cells_in_the_ending": 1, "outer_planes_before_relaxing": "NbSe, Se at 0.8 Å, Nb at 1.9 Å, Nb at 2.4 Å", "on_the_relaxed_bare_face": "each element's outermost atom lies at a depth of 0.0 Å for Se and 0.7 Å for Nb", "note": "The lattice lengths are the unstrained crystal's, and the bare levels the strained film's.", "bare_work_function_eV": 3.84}, "fit": "4 cells of Nb₅Se₄(110) on 7 of LiPd(10-11), with [1-13] along [1-543], in 92.2 Å² and 156 atoms; the film is strained by −0.1% and −4.4% in the plane and +1.9% along its normal", "values": {"work_of_separation_J_per_m2": 1.43, "shortest_distance_across_A": 2.43, "contact_potential_eV": 0.15}, "standard_errors": {}, "definitions": {"work_of_separation_J_per_m2": "The energy to part the interface into two relaxed slabs, with the film still strained.", "shortest_distance_across_A": "The shortest distance between an atom of the substrate and one of the film.", "contact_potential_eV": "The film's work function less the substrate's, on the bare faces that join."}, "search": ["the learned potential PET-MAD, with D3's dispersion, relaxed 32 placings, and has a work of separation of 1.88 J/m² for this one", "LiPd ends, before relaxing and in one cell of its face, in Li, Pd at 0.3 Å, Li at 2.1 Å, Pd at 2.4 Å", "Nb₅Se₄ ends, before relaxing and in one cell of its face, in NbSe, Se at 0.8 Å, Nb at 1.9 Å, Nb at 2.4 Å"], "other_endings": [], "bonding": "shortest distance across 2.43 Å (Se–Li, the film's atom first); contacts within 1.17 times their covalent radii and 0.7 Å of both atoms' shortest: Se–Li 7.6 per nm² at 2.43–2.85 Å, Se–Pd 3.3 per nm² at 2.57–2.68 Å, Nb–Pd 6.5 per nm² at 2.69–3.41 Å, Nb–Li 7.6 per nm² at 2.86–3.29 Å", "structure": {"cell_A": [[-6.901, 4.77, 0.0], [-5.52, -9.539, 0.0], [0.0, 0.0, 38.4]], "symbols": "Pd Li Pd Li Pd Li Pd Li Pd Li Pd Li Pd Li Pd Li Pd Li Pd Li Pd Li Pd Li Pd Li Pd Li Pd Li Pd Li Pd Li Pd Li Pd Li Pd Li Pd Li Pd Li Pd Li Pd Li Pd Li Pd Li Pd Li Pd Li Pd Li Pd Li Pd Li Pd Li Pd Li Pd Li Pd Li Pd Li Pd Li Pd Li Pd Li Pd Li Pd Li Pd Li Se Nb Se Nb Nb Nb Se Nb Se Se Nb Se Nb Nb Nb Se Nb Se Se Nb Se Nb Nb Nb Se Nb Se Se Nb Se Nb Nb Nb Se Nb Se Se Nb Se Nb Nb Nb Se Nb Se Se Nb Se Nb Nb Nb Se Nb Se Se Nb Se Nb Nb Nb Se Nb Se Se Nb Se Nb Nb Nb Se Nb Se", "substrate_atoms": 84, "positions_from_the_learned_potential_A": [[-8.27, -3.91, 6.91], [-8.28, -1.38, 6.9], [-9.66, -2.65, 8.87], [-9.66, -0.12, 9.14], [-8.28, -1.44, 10.92], [-9.66, -3.63, 11.22], [-9.64, -0.18, 13.0], [-8.25, -2.39, 13.28], [-9.66, -3.78, 14.91], [-9.64, -1.15, 15.32], [-8.25, -2.67, 16.97], [-9.46, -4.8, 17.24], [-5.51, -3.91, 6.91], [-5.52, -1.38, 6.9], [-6.9, -2.65, 8.87], [-6.9, -0.12, 9.14], [-5.52, -1.44, 10.92], [-6.9, -3.63, 11.22], [-6.9, -0.19, 13.0], [-5.52, -2.42, 13.3], [-6.88, -3.81, 14.99], [-6.9, -1.14, 15.36], [-5.56, -2.64, 17.11], [-6.75, -4.95, 17.47], [-6.89, 0.86, 6.91], [-6.9, 3.39, 6.9], [-8.28, 2.12, 8.87], [-1.38, -0.12, 9.14], [-6.9, 3.33, 10.92], [-8.28, 1.14, 11.22], [-1.4, -0.23, 12.95], [-6.94, 2.35, 13.31], [-8.27, 1.06, 15.18], [-1.4, -1.18, 15.35], [-6.94, 2.48, 17.29], [-8.36, 0.16, 17.59], [-2.75, -3.91, 6.91], [-2.76, -1.38, 6.9], [-4.14, -2.65, 8.87], [-4.14, -0.12, 9.14], [-2.76, -1.44, 10.92], [-4.14, -3.63, 11.22], [-4.16, -0.22, 12.96], [-2.78, -2.41, 13.31], [-4.11, -3.77, 15.11], [-4.19, -1.2, 15.34], [-2.81, -2.39, 17.26], [-4.13, -4.74, 17.62], [-4.13, 0.86, 6.91], [-9.66, -6.15, 6.9], [-5.52, 2.12, 8.87], [-11.04, -4.89, 9.14], [-9.66, -6.21, 10.92], [-5.52, 1.14, 11.22], [-11.05, -5.0, 12.92], [-4.2, 2.37, 13.28], [-5.54, 1.04, 15.09], [-5.55, 3.61, 15.35], [-4.16, 2.32, 17.08], [-5.57, 0.19, 17.48], [-1.37, 0.86, 6.91], [-6.9, -6.15, 6.9], [-8.28, -7.42, 8.87], [-8.28, -4.89, 9.14], [-6.9, -6.21, 10.92], [-2.76, 1.14, 11.22], [-8.27, -4.98, 12.91], [-6.9, -7.15, 13.26], [-2.8, 1.05, 14.92], [-8.29, -5.96, 15.24], [-6.91, -7.32, 16.92], [-2.85, 0.14, 17.15], [-11.03, -3.91, 6.91], [-4.14, -6.15, 6.9], [-5.52, -7.42, 8.87], [-5.52, -4.89, 9.14], [-4.14, -6.21, 10.92], [-5.52, -8.4, 11.22], [-5.49, -4.96, 12.95], [-11.0, -2.38, 13.25], [-5.52, -8.5, 14.9], [-5.47, -5.94, 15.28], [-10.98, -2.6, 16.95], [-5.56, -9.38, 17.21], [-10.38, -5.83, 31.5], [-3.3, -0.99, 30.91], [-2.44, 1.46, 30.5], [-8.65, -5.78, 29.45], [-1.66, -0.66, 28.79], [-3.97, 0.87, 28.38], [-4.65, 3.12, 27.3], [-9.26, -4.06, 26.54], [-2.2, 0.86, 26.42], [-8.88, -5.11, 24.18], [-1.83, -0.19, 24.06], [-4.02, 1.0, 23.39], [-4.7, 3.23, 22.23], [-0.13, 0.0, 21.77], [-2.43, 1.6, 21.3], [-8.65, -5.71, 20.03], [-10.91, -4.54, 19.6], [-3.77, 0.42, 19.36], [-7.97, 2.52, 31.5], [-6.41, -2.19, 30.91], [-5.54, 0.27, 30.5], [-6.24, 2.56, 29.45], [-4.76, -1.85, 28.79], [-7.08, -0.32, 28.38], [-7.75, 1.93, 27.3], [-6.85, 4.28, 26.54], [-5.31, -0.33, 26.42], [-6.47, 3.23, 24.18], [-4.93, -1.38, 24.06], [-7.15, -0.2, 23.38], [-7.81, 2.05, 22.23], [-3.22, -1.17, 21.75], [-5.54, 0.39, 21.33], [-6.21, 2.58, 20.12], [-1.54, -1.06, 19.47], [-6.86, -0.79, 19.36], [-4.17, -3.44, 31.5], [-9.52, -3.38, 30.91], [-8.65, -0.92, 30.5], [-2.44, -3.4, 29.45], [-7.87, -3.05, 28.79], [-10.18, -1.51, 28.38], [-3.96, -4.03, 27.3], [-3.05, -1.68, 26.54], [-8.41, -1.52, 26.42], [-2.67, -2.73, 24.18], [-8.04, -2.58, 24.06], [-10.25, -1.4, 23.36], [-4.03, -3.91, 22.23], [-6.32, -2.37, 21.77], [-8.66, -0.85, 21.28], [-2.43, -3.41, 20.15], [-4.58, -2.14, 19.49], [-10.06, -1.99, 19.24], [-7.28, -4.63, 31.5], [-5.72, -9.34, 30.91], [-4.85, -6.89, 30.5], [-5.55, -4.59, 29.45], [-10.97, -4.24, 28.79], [-6.39, -7.47, 28.38], [-7.06, -5.22, 27.3], [-6.16, -2.87, 26.54], [-4.62, -7.49, 26.42], [-5.78, -3.92, 24.18], [-11.14, -3.77, 24.06], [-6.44, -7.35, 23.38], [-7.13, -5.11, 22.22], [-9.45, -3.59, 21.78], [-4.87, -6.79, 21.27], [-5.56, -4.54, 20.09], [-7.78, -3.25, 19.57], [-6.25, -7.99, 19.28]], "relaxed_positions_A": [[-8.27, -3.91, 6.91], [-8.28, -1.38, 6.9], [-9.66, -2.65, 8.87], [-9.66, -0.12, 9.14], [-8.28, -1.44, 10.92], [-9.66, -3.63, 11.22], [-9.64, -0.22, 13.02], [-8.26, -2.43, 13.3], [-9.64, -3.85, 14.95], [-9.64, -1.22, 15.38], [-8.24, -2.79, 17.06], [-9.5, -4.99, 17.34], [-5.51, -3.91, 6.91], [-5.52, -1.38, 6.9], [-6.9, -2.65, 8.87], [-6.9, -0.12, 9.14], [-5.52, -1.44, 10.92], [-6.9, -3.63, 11.22], [-6.91, -0.23, 13.0], [-5.52, -2.44, 13.31], [-6.87, -3.85, 15.04], [-6.92, -1.22, 15.39], [-5.54, -2.61, 17.14], [-6.81, -4.96, 17.62], [-6.89, 0.86, 6.91], [-6.9, 3.39, 6.9], [-8.28, 2.12, 8.87], [-1.38, -0.12, 9.14], [-6.9, 3.33, 10.92], [-8.28, 1.14, 11.22], [-1.39, -0.25, 12.95], [-6.94, 2.32, 13.31], [-8.28, 0.97, 15.17], [-1.38, -1.23, 15.37], [-6.96, 2.31, 17.2], [-8.4, 0.03, 17.74], [-2.75, -3.91, 6.91], [-2.76, -1.38, 6.9], [-4.14, -2.65, 8.87], [-4.14, -0.12, 9.14], [-2.76, -1.44, 10.92], [-4.14, -3.63, 11.22], [-4.16, -0.25, 12.97], [-2.77, -2.44, 13.32], [-4.11, -3.81, 15.11], [-4.19, -1.24, 15.36], [-2.81, -2.5, 17.25], [-4.19, -4.74, 17.61], [-4.13, 0.86, 6.91], [-9.66, -6.15, 6.9], [-5.52, 2.12, 8.87], [-11.04, -4.89, 9.14], [-9.66, -6.21, 10.92], [-5.52, 1.14, 11.22], [-11.04, -5.02, 12.94], [-4.17, 2.36, 13.3], [-5.55, 0.98, 15.04], [-5.54, 3.54, 15.37], [-4.15, 2.13, 17.06], [-5.64, 0.07, 17.48], [-1.37, 0.86, 6.91], [-6.9, -6.15, 6.9], [-8.28, -7.42, 8.87], [-8.28, -4.89, 9.14], [-6.9, -6.21, 10.92], [-2.76, 1.14, 11.22], [-8.26, -5.0, 12.94], [-6.88, -7.18, 13.28], [-2.77, 0.99, 14.93], [-8.24, -6.01, 15.31], [-6.87, -7.42, 16.99], [-2.83, -0.01, 17.22], [-11.03, -3.91, 6.91], [-4.14, -6.15, 6.9], [-5.52, -7.42, 8.87], [-5.52, -4.89, 9.14], [-4.14, -6.21, 10.92], [-5.52, -8.4, 11.22], [-5.5, -4.99, 12.98], [-11.0, -2.41, 13.29], [-5.5, -8.57, 14.94], [-5.48, -6.0, 15.36], [-10.96, -2.72, 17.01], [-5.51, -9.52, 17.4], [-10.42, -5.69, 31.7], [-3.34, -0.86, 31.12], [-2.47, 1.59, 30.71], [-8.69, -5.65, 29.65], [-1.69, -0.53, 29.0], [-4.0, 1.01, 28.58], [-4.68, 3.26, 27.5], [-9.3, -3.93, 26.74], [-2.24, 0.99, 26.62], [-8.92, -4.98, 24.39], [-1.86, -0.06, 24.27], [-4.06, 1.15, 23.56], [-4.78, 3.37, 22.42], [-0.16, 0.14, 21.93], [-2.53, 1.6, 21.41], [-8.67, -5.65, 20.33], [-10.73, -4.22, 19.8], [-3.87, 0.69, 19.3], [-8.0, 2.65, 31.7], [-6.44, -2.05, 31.12], [-5.58, 0.4, 30.71], [-6.27, 2.7, 29.65], [-4.79, -1.72, 29.0], [-7.11, -0.19, 28.58], [-7.79, 2.06, 27.5], [-6.88, 4.42, 26.74], [-5.34, -0.2, 26.62], [-6.5, 3.37, 24.39], [-4.97, -1.25, 24.27], [-7.16, -0.09, 23.44], [-7.82, 2.23, 22.4], [-3.26, -1.08, 22.01], [-5.47, 0.55, 21.43], [-6.28, 2.82, 20.22], [-1.76, -0.92, 19.73], [-6.84, -0.8, 19.57], [-4.21, -3.31, 31.7], [-9.55, -3.25, 31.12], [-8.68, -0.79, 30.71], [-2.48, -3.27, 29.65], [-7.9, -2.91, 29.0], [-10.21, -1.38, 28.58], [-3.99, -3.9, 27.5], [-3.09, -1.54, 26.74], [-8.45, -1.39, 26.62], [-2.71, -2.6, 24.39], [-8.07, -2.44, 24.27], [-10.29, -1.24, 23.54], [-4.1, -3.77, 22.4], [-6.35, -2.24, 21.89], [-8.77, -0.83, 21.41], [-2.45, -3.32, 20.37], [-4.43, -1.95, 19.53], [-10.13, -1.68, 19.21], [-7.31, -4.5, 31.7], [-5.75, -9.21, 31.12], [-4.88, -6.75, 30.71], [-5.58, -4.46, 29.65], [-11.01, -4.11, 29.0], [-6.42, -7.34, 28.58], [-7.1, -5.09, 27.5], [-6.19, -2.74, 26.74], [-4.65, -7.35, 26.62], [-5.81, -3.79, 24.39], [-11.18, -3.64, 24.27], [-6.46, -7.23, 23.46], [-7.13, -4.93, 22.41], [-9.47, -3.48, 22.05], [-4.8, -6.65, 21.38], [-5.63, -4.33, 20.2], [-8.04, -3.22, 19.7], [-6.24, -7.96, 19.41]], "largest_force_eV_per_A": 0.063}, "run_times": ["structure search with the learned potential PET-MAD and D3 (156 atoms): 218 s on 16 vCPUs (AMD EPYC).", "r²SCAN+rVV10 relaxation of a slab in our DFT code, 3 runs (72 to 156 atoms): 46 to 1,099 s each on 16 vCPUs (AMD EPYC, Intel Xeon).", "r²SCAN+rVV10 single point of a slab in our DFT code, 3 runs (72 to 156 atoms): 100 to 439 s each on 16 vCPUs (Intel Xeon)."]}